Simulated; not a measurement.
{"formula": "La8AgGa2", "space_group": "C2/m", "property": "Bader charges", "method": {"name": "r²SCAN, with Bader's analysis of the density", "program": "our DFT code", "known_error": "In our tests on over 100 crystals, our DFT code's and VASP's mean charges of an element differed by 0.01 e in the median, and by about 0.3 e at most, in perchlorates, where our DFT code's match a calculation with all the electrons."}, "notes": ["Sites are numbered by element in the order of the structure's list, and are given only where an element's atoms differ by 0.05 e or more.", "A Bader charge is not an oxidation state: in a salt it's usually smaller, and in an alloy it also counts how the atoms share the space.", "Our own script averages the atoms' charges, and gives any maximum of the density on a bond between two like atoms of a non-metal or metalloid to those atoms.", "Electrons between the atoms, as in an electride, count as an atom's unless the density has a maximum there."], "structure": {"cell": {"a": 19.435, "b": 5.248, "c": 6.982, "beta": 103.95}, "sites": [["La", "4i", 0.0924, 0, 0.4659], ["La", "4i", 0.1623, 0, 0.971], ["La", "4i", 0.2924, 0, 0.7016], ["La", "4i", 0.4801, 0, 0.2228], ["Ag", "2a", 0, 0, 0], ["Ga", "4i", 0.3176, 0, 0.2684]], "relaxed_in": "r²SCAN", "starting_structure": "a calculated one from the Alexandria database"}, "values": {"mean_charges_e": {"La": 0.66, "Ag": -1.75, "Ga": -1.78}, "charges_of_unlike_sites_e": {"La1": 0.53, "La2": 0.74, "La3": 0.73, "La4": 0.65}, "mean_basin_volumes_Å3": {"La": 30.5, "Ag": 34.0, "Ga": 33.7}}, "ground_state": {"method": "r²SCAN", "program": "our DFT code", "energy_above_hull_meV_per_atom": 28, "magnetic_order": "none"}, "run_times": {"this_property": ["Our DFT code, r²SCAN single point with Bader charges (11 atoms, 280 k-points): 10 s on 16 vCPUs (AMD EPYC)."]}}